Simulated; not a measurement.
{"formula": "Cu2InBSe4", "space_group": "I-4", "property": "band gap under pressure", "method": {"name": "r²SCAN, from cells of slightly less and more volume with the shape and atoms relaxed, at 0 K", "program": "dft", "known_error": "In our tests of r²SCAN on nine mostly stiff crystals without moments, the gap's dE/d ln V was on average 1.0 eV from the measured one and its dE/dP 7 meV per GPa, though a soft crystal's error per GPa can be many times that."}, "notes": ["The remaining notes are on the crystal's structure and ground state.", "r²SCAN puts Cu's and Ag's filled d levels too high, so such a compound's gap is typically 0.6 to 1.1 eV too narrow, and can close."], "structure": {"cell": {"a": 5.515, "c": 10.827}, "sites": [["Cu", "2a", 0, 0, 0], ["Cu", "2c", 0, 0.5, 0.25], ["In", "2b", 0, 0, 0.5], ["B", "2d", 0, 0.5, 0.75], ["Se", "8g", 0.2059, 0.2615, 0.8579]], "relaxed_in": "r²SCAN", "starting_structure": "a calculated one from the Open Quantum Materials Database"}, "values": {"gap_slope_with_pressure_meV_per_GPa": 55.6, "gap_slope_with_log_volume_eV": -4.17, "least_direct_gap_slope_with_log_volume_eV": -4.17, "hydrostatic_bulk_modulus_GPa": 75.1}, "ground_state": {"method": "r²SCAN", "program": "dft", "energy_above_hull_meV_per_atom": 51, "band_gap_eV": 0.97, "magnetic_order": "none"}, "notes_on_the_results": {"notes": ["With 2% less and more volume (steps of 0.02 in ln V), and the shape and atoms relaxed, the pressure changes by +1.58 and −1.43 GPa, which is a bulk modulus of 75.1 GPa. Each 1% of volume changes a by 0.36% and c by 0.27%.", "The r²SCAN gap changes by +85 meV when squeezed and by −82 meV when stretched, so dE/d ln V is −4.17 eV and dE/dP is 55.6 meV per GPa.", "The gap stays direct, so the least direct gap has nearly the same slope."]}, "run_times": {"this_property": ["r²SCAN relaxation in a fixed cell, 5 runs (8 atoms, 245 k-points): from 10 s (3 steps) to 12 s (1 step) on 16 vCPUs (AMD EPYC), summing to 54 s.", "r²SCAN single point with band energies, 3 runs (8 atoms, bands at 24 k-points): from 12 s (75 k-points) to 15 s (128 k-points) on 4 vCPUs (AMD EPYC), summing to 42 s.", "Together these used 17 vCPU-minutes."]}}